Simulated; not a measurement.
{"formula": "MgNb4Ir5", "space_group": "P4/mmm", "property": "optical response and colour of a metal", "method": {"name": "r²SCAN", "program": "dft", "known_error": "In our tests on 21 metals, its reflectance near 633 nm missed the measured one by 4 percentage points in the median, but by 19 to 28 in copper, TiN and AuAl₂, and in an earlier test by 38 in VN."}, "notes": ["The spectrum is that of independent particles, without local fields or spin–orbit coupling. The free electrons' damping isn't calculated, but taken as 0.1 eV. The transitions between bands are smeared by 0.1 eV, and their lifetimes, which would smooth peaks and dips, are left out.", "A reflectance is a flat surface's at normal incidence, and the colour is that of its mirror reflection in daylight. They and ε are means over polarisations. The film is free-standing and has that mean ε, and the sunlight is AM1.5G. The sphere is far smaller than the wavelength, and a value for a range is a mean over photon energy.", "The lowest plasmon is taken as the first energy at which ε₁ rises through zero with an ε₂ under 2, or under 5 if that zero is sharp. The strongest peak of energy loss can lie far higher. Over 8 eV ε₁ often grazes zero, so the plasmon can be many eV wide, and another zero could have counted. Its energy hasn't been tested against measurement."], "values": {"unscreened_plasma_energy_of_free_electrons_eV": 6.48, "least_unscreened_plasma_energy_over_polarisations_eV": 5.3, "polarisation_of_plasmon_and_onset": "across c", "lowest_plasmon_eV": 13.24, "interband_onset_eV": null, "reflectance_percent": {"450 nm": 59, "550 nm": 58, "633 nm": 53, "650 nm": 52}, "permittivity_at_633_nm": {"ε1": 11, "ε2": 26}, "interband_ε2": {"0.5 eV": 71, "0.75 eV": 33, "1 eV": 14, "1.25 eV": 10, "1.5 eV": 11, "2 eV": 26, "3 eV": 23, "5 eV": 13}, "colour_CIELAB": {"L*": 80, "a*": -3, "b*": -2, "C*": 3}, "sunlight_absorbed_by_an_opaque_piece_percent": 37, "daylight_through_a_10_nm_film_percent": 14, "width_of_hyperbolic_range_eV": 0.0, "absorption_of_a_small_sphere_in_water_um2_per_um3": {"400 to 700 nm": 9.3, "700 to 1350 nm": 6.4}, "mean_interband_ε2_from_800_to_2500_nm": 23}, "structure": {"cell": {"a": 2.903, "c": 18.624}, "sites": [["Mg", "1a", 0, 0, 0], ["Nb", "2g", 0, 0, 0.1921], ["Nb", "2g", 0, 0, 0.3977], ["Ir", "1d", 0.5, 0.5, 0.5], ["Ir", "2h", 0.5, 0.5, 0.0968], ["Ir", "2h", 0.5, 0.5, 0.2951]], "relaxed_in": "r²SCAN", "starting_structure": "a calculated one from the Alexandria database"}, "ground_state": {"method": "r²SCAN", "program": "dft", "energy_above_hull_meV_per_atom": 31, "magnetic_order": "none"}, "notes_on_the_results": {"notes": ["The free electrons' plasma energy is 6.48 eV (7.0 across c and 5.3 along c). The plasmon is given for light polarised across c, where the crystal conducts best. That polarisation's ε₁ first rises through zero at 1.47 eV, but with an ε₂ of 12 that is too damped to count as a plasmon. The lowest zero that is sharp, or has little loss, is the plasmon at 13.24 eV.", "Up to 8 eV, the mean ε₂ of the transitions between bands has a local peak of 31 at 2.4 eV. For light polarised across c, the ε₂ of the transitions between bands is already over 1 at 0.3 eV, the lowest energy that is looked at, so no onset is given. A clear window, in which it stays under 1 just above the plasmon, is looked for only where the plasmon lies under 5 eV.", "Between 0.5 and 5 eV, a small sphere of it in water absorbs with its most prominent peak at 1.42 eV, where its cross-section for each volume is 13 μm² per μm³ and ε is −2.9 + 12i for the polarisation that absorbs most. By 5 eV that cross-section has risen further, to 43. The sphere's plasmon needs ε₁ near −3.5 and a small ε₂.", "From 3.14 eV to 4.76 eV, ε₁ is negative for one polarisation and positive for another, and that is the widest of several such stretches. But to count as hyperbolic it has to be larger in size than ε₂ in both, and no such range is 0.05 eV wide. Within that stretch it comes nearest at 3.68 eV, where ε is −4.7 + 18i across c and 2.2 + 15i along c."]}, "run_times": {"this_property": ["r²SCAN single point with independent-particle optics (10 atoms, 484 k-points, 242-point k-mesh for the optics, 171 bands, k·p interpolation between the k-points): 2.2 min on 4 vCPUs (AMD EPYC)."]}}